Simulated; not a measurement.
{"formula": "Sr2MnO3S", "space_group": "P4/nmm", "property": "band gap", "method": {"name": "HSE06, without phonons or spin–orbit coupling", "program": "dft", "known_error": "In our tests HSE06 left no gap in two magnets that are measured to have one of about 1 eV or more."}, "notes": ["The calculation keeps the crystal's symmetry, so it could miss a gap that needs orbitals or charges to order, or atoms to pair.", "The remaining notes are on the crystal's structure and ground state.", "Without a U, r²SCAN can turn an insulating oxide or halide with moments into a metal.", "r²SCAN can give a metal moments that are too large, or that the real one lacks, and can choose the wrong order."], "caution": "The crystal's structure or ground state is in some doubt; see the notes after the results.", "values": {"band_gap_eV": 0.0}, "structure": {"origin_choice": 2, "cell": {"a": 3.928, "c": 13.573}, "sites": [["Sr", "2c", 0.25, 0.25, 0.0985], ["Sr", "2c", 0.25, 0.25, 0.3613], ["Mn", "2c", 0.25, 0.25, 0.7779], ["O", "2c", 0.25, 0.25, 0.9161], ["O", "4f", 0.75, 0.25, 0.2253], ["S", "2c", 0.25, 0.25, 0.5953]], "relaxed_in": "r²SCAN", "starting_structure": "a calculated one from the Alexandria database"}, "ground_state": {"method": "r²SCAN", "program": "dft", "energy_above_hull_meV_per_atom": 121, "band_gap_eV": 0.0, "magnetic_order": "antiferromagnetic"}, "notes_on_the_results": {"notes": ["The valence and conduction bands overlap, by at least 0.36 eV.", "The remaining notes are on the crystal's structure and ground state.", "In its magnetic order, a distortion strains the crystal by up to 0.8%, which is averaged out in the structure that is given."]}, "run_times": {"this_property": ["HSE06 single point with band energies, 2 runs (28 atoms, 32 k-points, bands at 7 k-points, spin-polarised): 64 to 73 s each on 32 vCPUs (AMD EPYC).", "PBEsol+U single point, 2 runs (28 atoms, 6 k-points, spin-polarised): 11 to 12 s each on 4 vCPUs (AMD EPYC).", "PBEsol+U search for the lowest filling of the orbitals (28 atoms, 6 k-points, spin-polarised, light settings): 15 s on 4 vCPUs (AMD EPYC).", "Together these used 76 vCPU-minutes."]}}